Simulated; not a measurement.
{"property": "binding of a point defect to a dislocation", "host": "GaAs", "host_structure": "zinc-blende", "dislocation": "perfect 60° dislocation", "burgers_vector": "1/2⟨110⟩, 4.01 Å long", "line": "⟨110⟩", "glide_plane": "{111}", "core": "As core", "form": "glide set, with a 5/7 ring and a single period (rings as seen along the line)", "defect": "Au in place of Ga", "series": ["Substitutes for Ga, and its vacancy, at the perfect 60° dislocation (As core) in GaAs, by defect", "Au in place of Ga at the dislocations of GaAs, by dislocation"], "definition": "The defect's energy in the perfect crystal less that at its best place found at the core, each over the same cell without it, so that a positive value means attraction. The defect is defined by the atoms added and removed, and may take any shape. The main value has the Fermi level at the middle of each method's own gap, and on each side the charge that HSE06 makes stable there, among those found. The cores' own bands keep their filling.", "cell": "A periodic cell of 576 atoms, 16.0 Å long along the line, has two straight dislocations of opposite sign. Each lies 20 Å from the nearest other, and the cell was strained to cancel its mean stress, except along the line. They were begun undissociated, and the cell is too small for widely split partials. The two cores are chemically unlike, and can carry opposite charges, which shifts each one's electrostatic potential. One dislocation takes the defect.", "method": "Plane-wave PAW DFT in our DFT code, at 0 K, with no vibrations or spin–orbit coupling. Every run has a cutoff of 330 eV (the middle of its fade, and below the program's default for many elements), with our DFT code's larger frozen core for As, and Gaussian smearing of 0.01 eV. r²SCAN relaxed the structures, at its own lattice. The values in HSE06 and a dielectric-dependent r²SCAN hybrid (8.6% exact exchange, which is 1/ε∞ in r²SCAN) are single points on those. Each supercell's energy follows our DFT code's search for lower electronic states, magnetic ones included. The reference is a perfect supercell of 576 atoms with the same length along the line. Forces are under 0.02 eV/Å, at the k-point (¼, ¼, ¼). Charged cells have Kumagai and Oba's correction, with r²SCAN's static permittivity (a mean of 13.7), and the two cells are aligned by the potential at the atoms farthest from the cores. A charge counts only where our own test finds its carriers bound to the defect, and not spread through the cell or along a core. A carrier that only a hybrid's own relaxation would trap is missed.", "search": "At the core the learned potential PET-MAD made 55 relaxations, from unlike sites and from random leaps. At each charge of the main search another learned potential relaxed 35 starts. DFT relaxed 30 structures: the lowest of those and some sites picked for their strain or bonding, and at other charges its own lowest and some with a bond opened, and some in or beside the form in which the clean core traps a pair of carriers. The perfect crystal was searched likewise, with 9 in DFT.", "known_errors": "This kind of calculation missed its small check against measurements. In Si, r²SCAN binds neutral O 44% and neutral B 90% more strongly than measured, and neutral Au 53% more weakly, though measurements average over sites. A weaker check of sites, mostly against images of nitride alloys, passed with 9 of 10: in eight cases in GaN, AlN and diamond (four from one experiment) r²SCAN puts the solute on the observed side of the core, as its size alone would, and in GaN it picks the dislocation that gathers more Al, but not the one that gathers more Mg. Binding energies in other hosts, and the charge levels, are unchecked. In 15 repeats, a cell with 1.8 times the atoms changed r²SCAN's binding by 0.025 eV (3%) on average, and by up to 0.08 eV (20%) for a charged dopant in GaAs. In 5, a longer line changed it by 0.016 eV (1%) on average. In 29 random cases, two searches from different seeds, one twice as wide and neither with exchanges of atoms, gave main values within 0.05 eV in 25. For a vacancy and an interstitial in SiC they differed by 0.6 and 0.7 eV (19 and 66%). In 6 cases the energy at some charge differed by over 0.1 eV, so the other charges and the levels are less sure. On 67 bindings in 14 semiconductors, r²SCAN in VASP differed by 0.024 eV (2%) on average, and at most by 0.18 eV (43%), for Cu in InP. That leaves out five in which VASP ended in another spin state, and those in which it gave no value. In 58 tests of r²SCAN, PBEsol and RPBE on small cells, these settings gave forces within 0.5% of those at 600 eV with the default cores.", "charge": {"at_the_core": 0, "in_the_perfect_crystal": -1}, "binding_energy_eV": {"r²SCAN": 1.1, "HSE06": 1.25, "dielectric-dependent r²SCAN hybrid": 1.16}, "agreement": "All find attraction. They span 0.15 eV, or 13% of their mean size.", "by_charge": {"+3": {"r²SCAN at the core": "not calculated", "r²SCAN in the perfect crystal": "leaves holes in a band"}, "+2": {"r²SCAN at the core": "3 As at 2.44–2.77 Å, 0.0 μB", "r²SCAN in the perfect crystal": "4 As at 2.50 Å, 0.0 μB, and metastable, as freeing carriers to a band gains 0.08 eV"}, "+1": {"r²SCAN at the core": "3 As at 2.47–2.61 Å, 1.0 μB", "r²SCAN in the perfect crystal": "4 As at 2.49–2.52 Å, 1.0 μB", "binding_eV": {"r²SCAN": 1.55, "HSE06": 1.95}}, "0": {"r²SCAN at the core": "3 As at 2.45–2.69 Å, 0.0 μB", "r²SCAN in the perfect crystal": "4 As at 2.49–2.51 Å, 0.0 μB", "binding_eV": {"r²SCAN": 1.3, "HSE06": 1.57}}, "−1": {"r²SCAN at the core": "4 As at 2.56–2.61 Å, 1.0 μB", "r²SCAN in the perfect crystal": "4 As at 2.49–2.51 Å, 1.0 μB", "binding_eV": {"r²SCAN": 0.72}}, "−2": {"r²SCAN at the core": "4 As at 2.54–2.59 Å, 0.0 μB", "r²SCAN in the perfect crystal": "4 As at 2.49 Å, 0.0 μB", "binding_eV": {"r²SCAN": 0.79, "HSE06": 0.78}}}, "charge_levels": {"about": "Transitions between the charges that count, in eV above the perfect crystal's valence edge, so with no shallow, hydrogen-like ones. HSE06 has only the charges that r²SCAN makes stable, or nearly so, in or near its gap, at the core or in the crystal. The core's are given only within the window in which the clean core stays neutral, as judged by the clean array's bands and by opening or forming a bond to trap two carriers, with like trials of one. Here it's narrowed by a deeper trap, which separate runs found by relaxing a guest's charged form without the guest.", "r²SCAN": {"crystal's_gap": 0.96, "in_the_perfect_crystal": {"+1/0": 0.02, "0/−1": 0.27, "−1/−2": 0.57}, "window": [0.16, 0.72], "at_the_core": {"+2/0": 0.33, "0/−2": 0.68}, "binding_eV_with_the_Fermi_level_at_the_window's_ends": [1.65, 0.79]}, "HSE06": {"crystal's_gap": 1.36, "in_the_perfect_crystal": {"+1/0": 0.02, "0/−1": 0.36, "−1/−2": 0.7}, "window": [0.39, 1.08], "at_the_core": {"+2/0": 0.57, "0/−2": 0.93}, "binding_eV_with_the_Fermi_level_at_the_window's_ends": [1.9, 0.78]}}, "by_place": {"about": "r²SCAN's binding at each unlike place that it relaxed, with the charge 0 there and in the perfect crystal. It leaves out 3 where the defect didn't hold that charge or the other dislocation changed, which may be lower.", "columns": ["x from the core's middle (Å)", "y", "the clean site's volume (% over the crystal's)", "nearest atoms", "binding (eV)"], "rows": [[-2.7, 1.0, -1.8, "3 As at 2.45–2.69 Å", 1.3], [2.9, 0.8, 0.4, "4 As at 2.48–2.71 Å", 1.11], [-1.1, 1.1, -1.8, "3 As at 2.38–2.50 Å", 1.03], [1.2, -2.9, -6.3, "4 As at 2.45–2.60 Å", 0.53], [1.1, -2.8, -6.3, "4 As at 2.46–2.49 Å", 0.45], [-8.6, 10.6, 0.2, "4 As at 2.50–2.51 Å", 0.16, "between the dislocations"]]}, "structures_in_r²SCAN": {"about": "Of the main states. Atoms are given in Å from the guest, with z along the line, and at the core y normal to {111}. The crystal's nearest neighbours are 2.45 Å apart. A Löwdin charge depends on its basis, and suits only a comparison of the two places.", "clean_core": {"period_ang": 4.01, "in_8.02_ang_of_line": {"rings_of_3_4_5_or_7_atoms": {"5": 2, "7": 6}, "atoms_without_their_four_usual_neighbours": {"As bonded to 1 As and 2 Ga": 2, "As bonded to 1 As and 3 Ga": 2}}, "shortest_and_longest_bonds_ang": {"Ga–As": [2.38, 2.63], "As–As": [2.46, 2.46]}, "least_and_greatest_bond_angle_deg": [83, 137]}, "at_the_core": {"ang_from_the_core's_middle": 2.9, "side": "away from the extra half-plane (stretched)", "clean_site's_Voronoi_volume_percent_over_the_crystal's": -1.8, "clean_site's_neighbours": {"As": 4}, "electron's_potential_energy_at_the_clean_site_over_the_far_atoms'_eV": 0.01, "nearest_atoms": "3 As at 2.45–2.69 Å", "ang_off_its_site": 0.41, "host_atoms_that_moved_over_0.3_bonds": 1, "Lowdin_charge_e": 0.46, "moment_added_to_the_cell_muB": 0.0, "atoms": ["Au 0.00 0.00 0.00", "As -2.16 -1.15 -0.04", "As 1.06 2.23 0.11", "As 1.34 -1.21 1.99", "As 3.18 -1.24 -0.66", "As 1.83 -1.50 -2.65", "Ga -0.19 3.06 -1.83", "Ga -0.15 3.01 2.10", "Ga -3.13 -0.22 1.99", "Ga -3.27 -0.17 -1.93", "Ga 0.13 -0.20 -3.90", "As -2.64 2.25 -1.90", "As -2.61 2.23 2.07", "Ga 0.62 -3.55 1.78", "Ga 0.35 -0.33 4.01"]}, "in_the_perfect_crystal": {"nearest_atoms": "4 As at 2.49–2.51 Å", "ang_off_its_site": 0.02, "host_atoms_that_moved_over_0.3_bonds": 0, "Lowdin_charge_e": 0.67, "moment_added_to_the_cell_muB": 1.0, "guest's_Hirshfeld_moment_muB": 0.2, "charge_correction_eV": 0.06, "atoms": ["Au 0.00 0.00 0.00", "As 0.09 2.49 -0.02", "As -2.32 -0.92 -0.02", "As 1.16 -0.82 2.06", "As 1.14 -0.81 -2.08", "Ga -1.09 3.25 1.97", "Ga -3.43 -0.05 1.96", "Ga -1.10 3.26 -1.99", "Ga -3.44 -0.05 -1.99", "Ga 3.44 -0.01 -2.02", "Ga 1.16 -3.24 -2.02", "Ga 3.45 -0.02 2.02", "Ga 1.16 -3.25 2.02", "Ga 0.04 -0.03 4.04", "Ga 0.03 -0.02 -4.06", "Ga 2.35 3.32 -0.01", "Ga -2.35 -3.32 -0.01"]}}, "run_times": ["r²SCAN relaxation of the host alone in the dipole's cell, with a search for lower electronic states, in our DFT code (576 atoms): 45 s on one H200.", "a search of a defect's sites and shapes, with the learned potential PET-MAD, 2 runs (576 atoms): 164 to 225 s each on 16 vCPUs (Intel Xeon).", "r²SCAN relaxation of the defect in the dipole's cell, with a search for lower electronic states, in our DFT code, 30 runs (576 atoms): 61 to 341 s each on one H100.", "relaxations with a learned potential, and not DFT, 11 runs (576 atoms): 4 to 9 s each on one shared H100.", "r²SCAN relaxation of the host after the guest has left, in the dipole's cell, with a search for lower electronic states, in our DFT code, 4 runs (576 atoms): 58 to 62 s each on one H100.", "HSE06 single point of the defect in the dipole's cell, with a search for lower electronic states, in our DFT code, 4 runs (576 atoms): 116 to 124 s each on one H100.", "HSE06 single point of the host alone in the dipole's cell, with a search for lower electronic states, in our DFT code (576 atoms): 92 s on one H200.", "r²SCAN relaxation of carriers that the clean core traps, in the dipole's cell, with a search for lower electronic states, in our DFT code (576 atoms): 54 s on one H200.", "r²SCAN relaxation of carriers that the clean core traps, in the dipole's cell, with a search for lower electronic states, in our DFT code, 7 runs (576 atoms): 51 to 119 s each on one H100.", "dielectric-dependent r²SCAN hybrid single point of the defect in the dipole's cell, with a search for lower electronic states, in our DFT code (576 atoms): 140 s on one H100.", "dielectric-dependent r²SCAN hybrid single point of the host alone in the dipole's cell, with a search for lower electronic states, in our DFT code (576 atoms): 111 s on one H200.", "r²SCAN relaxation of the host alone in the perfect supercell, with a search for lower electronic states, in our DFT code (576 atoms): 41 s on one H100.", "r²SCAN relaxation of the defect in the perfect supercell, with a search for lower electronic states, in our DFT code, 9 runs (576 atoms): 65 to 226 s each on one H100.", "HSE06 single point of the defect in the perfect supercell, with a search for lower electronic states, in our DFT code, 5 runs (576 atoms): 120 to 386 s each on one H100.", "HSE06 single point of the host alone in the perfect supercell, with a search for lower electronic states, in our DFT code (576 atoms): 87 s on one H200.", "dielectric-dependent r²SCAN hybrid single point of the defect in the perfect supercell, with a search for lower electronic states, in our DFT code (576 atoms): 200 s on one H100.", "dielectric-dependent r²SCAN hybrid single point of the host alone in the perfect supercell, with a search for lower electronic states, in our DFT code (576 atoms): 114 s on one H200."]}